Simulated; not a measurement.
{"formula": "La2FeIr4P3", "space_group": "P-4m2", "property": "magnetic ground state among collinear orders", "method": {"name": "r²SCAN", "program": "dft", "known_error": "On metals of V to Ni other than oxides and halides in our tests, it told rightly whether a magnet has a net moment or is an antiferromagnet in 82 of 96, made strong magnets' net moments 14% too large on average, and gave moments to 13 of 22 that have no magnetic order. Its competing phases and elements may have used any of our builds. Put on one zero, their energies agreed within 0.13 meV per atom in nine of ten, but about one magnetic run in fifty ended in another state."}, "notes": ["The moments are spins alone, and a site's is that within a sphere whose radius is about 0.4 of its atom's shortest bond.", "A label such as Ir3 counts that element's sites, in the structure's order.", "The values with spin–orbit coupling rest on a further run, with no atom moved and the spins started along c. All the others leave it out.", "r²SCAN puts the magnetic metals Cr, Fe and Co too low in energy beside many of their compounds, so one that has been made can seem unstable, most of all where that element is among its competing phases.", "Plain r²SCAN's moments in the antiferromagnetic metals that we tested were about right where the measured ones are large, but 1 to 2 μB too high where those are about 2 μB or less. Plain r²SCAN also gives moments, small or large, to many metals that have no magnetic order."], "caution": "Some of these results are doubtful; see the notes after them.", "values": {"magnetic_order": "antiferromagnetic", "kind_of_order_is_decided_in_this_method": true, "net_moment_μB_per_formula_unit": 0.0, "site_moments_μB": {"Fe": [2.82, -2.82], "Ir3": [0.14, -0.14, 0.0]}, "with_spin_orbit": {"sizes_of_spin_moments_μB": {"Fe": 2.81}}, "without_it_on_the_same_k_points": {"sizes_of_spin_moments_μB": {"Fe": 2.81}}, "list_of_orders": [{"order": "spins opposed in none of the Fe–Fe pairs at 4.14 Å, none at 5.85 Å and all at 9.95 Å", "energy_meV_per_magnetic_atom": -6.7}, {"order": "spins opposed in none of the Fe–Fe pairs at 4.14 Å, none at 5.85 Å and half at 9.95 Å", "energy_meV_per_magnetic_atom": -4.1}, {"order": "parallel spins", "energy_meV_per_magnetic_atom": 0}, {"order": "the ground state's order (spins opposed in half of the Fe–Fe pairs at 4.14 Å, all at 5.85 Å and none at 9.95 Å)", "energy_meV_per_magnetic_atom": 0.8}, {"order": "spins opposed in all of the Fe–Fe pairs at 4.14 Å, none at 5.85 Å and none at 9.95 Å", "energy_meV_per_magnetic_atom": 90}]}, "structure": {"cell": {"a": 4.138, "c": 9.948}, "sites": [["La", "2g", 0, 0.5, 0.246], ["Fe", "1a", 0, 0, 0], ["Ir", "1c", 0.5, 0.5, 0.5], ["Ir", "1d", 0, 0, 0.5], ["Ir", "2g", 0, 0.5, 0.8736], ["P", "1b", 0.5, 0.5, 0], ["P", "2g", 0, 0.5, 0.6362]], "relaxed_in": "r²SCAN", "starting_structure": "a calculated one from the Alexandria database"}, "ground_state": {"method": "r²SCAN", "program": "dft", "energy_above_hull_meV_per_atom": 49}, "notes_on_the_results": {"notes": ["By their coarse meshes of k-points, the list's energies can be several meV off.", "Spins are opposed in half of the Fe–Fe pairs at 4.14 Å and in all at 5.85 Å. The spins form alternating (100) layers, 4.1 Å apart.", "This is the lowest state found from nine collinear starts. The list's distances and energies, per Fe, are from rougher runs with fewer k-points, on the structure relaxed from parallel spins. With the two compared states relaxed and with the full k-points, this state lies 11.0 meV per Fe below parallel spins. The order that is lowest in the list has no final run to set against this one, so the pattern of the opposed spins is in doubt. The list leaves out further states, from +0.9 up."]}}